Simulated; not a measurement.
{"formula": "KHfS2F", "space_group": "P2_1/m", "property": "point defect", "of": {"defect": "Ba on K's site"}, "method": {"name": "r²SCAN supercell at one k-point, searched from several starting structures in PBEsol, relaxed in VASP, given its energies by single points in our DFT code, corrected for its size, and set against HSE06's band edges", "program": "VASP 6.6.1 for the supercells' structures, with our DFT code for their energies, our DFT code for the band edges and the permittivity, and pydefect 0.10.1 for the correction", "known_error": "Twenty donors' levels were 0.15 eV from measured ones on average, but the seven deeper than 0.1 eV were 0.4 off and the worst 1.4; formation energies were 0.5 eV off for Schottky and Frenkel pairs, nearly all in halides, and a like calculation of neutral oxygen vacancies was 0.8 eV off. All those tests but the oxygen vacancies' had VASP's energies for the supercells, and not our DFT code's. The cells weren't relaxed again in our DFT code, which would usually change the energies only slightly."}, "notes": ["Charges from +1 to −1 were calculated, in a supercell of 50 atoms whose images lie 10.3 Å apart. There, at one mean-value k-point, away from Γ, VASP relaxed nine defect structures with PBEsol, and then, with r²SCAN, the best at each charge that the defect held. A relaxation stops, often at its first step in the second functional, once it is predicted to gain under 4 meV more in the first or 8 meV in the second, and that gain is counted. One that runs out of steps may have up to 50 meV left. The size correction (after Kumagai and Oba) uses a static permittivity of 6 to 27 by axis.", "The remaining notes are on the crystal's structure and ground state.", "The gap in r²SCAN is typically 20 to 30% too narrow, by our tests."], "caution": "Some of these results are doubtful; see the notes after them.", "structure": {"cell": {"a": 7.565, "b": 3.702, "c": 8.61, "beta": 107.87}, "sites": [["K", "2e", 0.203, 0.25, 0.3039], ["Hf", "2e", 0.3259, 0.25, 0.8231], ["S", "2e", 0.657, 0.25, 0.3662], ["S", "2e", 0.6822, 0.25, 0.9657], ["F", "2e", 0.0506, 0.25, 0.7591]], "relaxed_in": "r²SCAN", "starting_structure": "a guess, made by putting other elements into another crystal's structure, and relaxing or resizing it with learned potentials"}, "values": {"host_band_gap_eV": 2.75, "stable_charges": [1, 0], "further_charges_may_be_stable": true, "transition_levels": [{"charges": "+1/0", "above_valence_band_eV": 2.67, "below_conduction_band_eV": 0.08, "kind": "shallow donor"}], "formation_energy_with_fermi_level_at_valence_band_top_eV": {"+1": -2.28, "0": 0.39}, "formation_energy_with_fermi_level_in_mid_gap_eV": -0.9, "growth_for_these_energies": {"favours_the_defect": "most", "chemical_potentials_from_elements_at_0_K_eV": {"Ba": -3.06, "K": -1.55}, "in_equilibrium_with": ["solid K₂HfS₂F₂ from our own calculations", "solid Ba₂HfF₈ (structure by analogy)", "solid BaHfS₃ from the Materials Project", "solid KHf₂S₄ (structure by analogy)"]}}, "ground_state": {"method": "r²SCAN", "program": "our DFT code", "energy_above_hull_meV_per_atom": 0, "magnetic_order": "none"}, "notes_on_the_results": {"notes": ["Aligned by the mean electrostatic potential, HSE06's valence-band top lies 0.34 eV below r²SCAN's, and its conduction-band bottom 0.20 eV above r²SCAN's, whose gap is 2.21 eV with the supercell's settings. These values leave out spin–orbit coupling, which hardly changes the ground state's gap. Unless it is said below, a deep level stays put while those edges move, so its depth changes by that edge's shift.", "The formation energies and levels are from single points in our DFT code with r²SCAN, at the same k-point, on the structures that VASP relaxed: the perfect cell's and the defect's at a charge of +1. The elements' energies are our DFT code's too, as the chemical potentials are. The structures, the spins, the orbitals that decide which states count and the band masses are VASP's. So are r²SCAN's own gap and band edges above.", "The level (+1/0) is shallow: no deeper state of its electron was found by a search that began in PBEsol, and a hydrogen-like model with a calculated band mass of 0.74 free-electron masses binds it by roughly 0.082 eV.", "At a charge of +1, it has 2 F at 2.61 Å and 5 S at 3.23 to 3.28 Å, where K had 2 F at 2.60 Å and 5 S at 3.28 to 3.31 Å.", "At a charge of −1 the extra electrons spread widely from each of the search's usual starting structures that settled in PBEsol, whose conduction band lies too low. So three distorted starting structures were relaxed again at a k-point where that band lies 0.23 eV higher. None gave a settled structure with those electrons localised in the gap. A DX centre isn't ruled out.", "F₂ is taken as no richer than at 1000 K and 1 bar, and all else is at 0 K. With the Fermi level less than 2.28 eV above the valence-band top its energy is below zero, so it would form until it had pushed the Fermi level back.", "Only the nearest neighbours are listed, so longer bonds may be left out. HSE06 often makes so wide a gap too narrow, by a few tenths of an eV or, in the widest, by over 2 eV, so levels may lie further from one edge or both than is given, and one just inside the true gap may be missed. The edges' error also passes into the formation energies of charged states, and of those with a shallow or localised carrier."]}, "run_times": {"this_property": ["Our DFT code, r²SCAN single point (10 atoms, 36 k-points): 15 s on 4 vCPUs (Intel Xeon).", "Our DFT code, HSE06 single point with band energies (10 atoms, 48 k-points, bands at 2 k-points): 1.9 min on 16 vCPUs (Intel Xeon).", "Our DFT code, r²SCAN single point with band energies (10 atoms, 80 k-points, bands at 4 k-points): 20 s on 4 vCPUs (Intel Xeon).", "Our DFT code, r²SCAN DFPT Γ-point phonons, permittivity and Born charges with their ground state (10 atoms, 72 k-points, further k-points of its own for the field's response): 42 s on 16 vCPUs (AMD EPYC).", "pydefect, finite-size charge corrections, 8 runs: 2 s each on 4 vCPUs (Intel Xeon), summing to 16 s.", "Our DFT code, r²SCAN single point, 2 runs (50 atoms, 1 k-point): 24 s and 29 s (charged cell) on 4 vCPUs (Intel Xeon).", "Its runs, timed or not, include those on the perfect crystal, and any on an element, but not those behind its hull of competing phases."]}}